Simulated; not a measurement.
{"formula": "HfNiRhAl", "space_group": "F-43m", "property": "Bader charges", "method": {"name": "r²SCAN, with Bader's analysis of the density", "program": "our DFT code", "known_error": "In our tests on over 100 crystals, our DFT code's and VASP's mean charges of an element differed by 0.01 e in the median, and by about 0.3 e at most, in perchlorates, where our DFT code's match a calculation with all the electrons."}, "notes": ["A Bader charge is not an oxidation state: in a salt it's usually smaller, and in an alloy it also counts how the atoms share the space.", "Our own script averages the atoms' charges, and gives any maximum of the density on a bond between two like atoms of a non-metal or metalloid to those atoms.", "Electrons between the atoms, as in an electride, count as an atom's unless the density has a maximum there.", "The values leave out spin–orbit coupling."], "caution": "The crystal's structure or ground state is in some doubt; see the notes after the results.", "structure": {"cell": {"a": 6.173}, "sites": [["Hf", "4a", 0, 0, 0], ["Ni", "4c", 0.25, 0.25, 0.25], ["Rh", "4d", 0.75, 0.75, 0.75], ["Al", "4b", 0.5, 0.5, 0.5]], "relaxed_in": "r²SCAN", "starting_structure": "a calculated one from the Open Quantum Materials Database"}, "values": {"mean_charges_e": {"Hf": 1.65, "Ni": -0.94, "Rh": -2.17, "Al": 1.46}, "mean_basin_volumes_Å3": {"Hf": 12.4, "Ni": 15.6, "Rh": 22.6, "Al": 8.2}}, "ground_state": {"method": "r²SCAN", "program": "our DFT code", "energy_above_hull_meV_per_atom": 54, "magnetic_order": "antiferromagnetic"}, "notes_on_the_results": {"notes": ["The remaining notes are on the crystal's structure and ground state.", "Only some starts reach its moments, and DFT often gives such a metal moments that the real one lacks, so this one's may not be real."]}, "run_times": {"this_property": ["Our DFT code, r²SCAN single point with Bader charges (8 atoms, 2,048 k-points, spin-polarised): 60 s on 16 vCPUs (AMD EPYC)."]}}